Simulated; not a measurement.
{"formula": "Ag2In2TeS3", "space_group": "C2", "property": "electric field gradients and quadrupole couplings", "method": {"name": "r²SCAN+rVV10", "program": "dft", "known_error": "In our tests on 74 crystals, 83 quadrupole couplings of various elements lay typically 10% from the measured ones, and within 25% four times in five, though small ones can be far off."}, "notes": ["The gradients are for atoms at rest. Vzz is the tensor's principal value of largest size. A coupling is the size of eQVzz/h, for the isotope's tabulated quadrupole moment Q (Stone, IAEA, INDC(NDS)-0833, 2021). A site's number counts its element's sites in the structure's order.", "Spin–orbit coupling is left out, which can move the gradients at and beside In and Te. In our tests it moved some heavy elements' by next to nothing, and Bi's in Bi₂Se₃ by over half.", "The remaining notes are on the crystal's structure and ground state.", "r²SCAN+rVV10 puts Cu's and Ag's filled d levels too high, so such a compound's gap is typically 0.6 to 1.1 eV too narrow, and can close."], "values": {"sites": {"Ag": {"Vzz_1e21_V_per_m2": 4.42, "asymmetry": 0.54}, "In": {"Vzz_1e21_V_per_m2": 1.17, "asymmetry": 0.45, "Vzz_axis": "at 88° to its shortest bond (to S)", "isotope": "115In", "quadrupole_coupling_size_MHz": 21.8, "highest_NQR_line_MHz": 3.58}, "Te": {"Vzz_1e21_V_per_m2": -27.9, "asymmetry": 0.61}, "S1": {"Vzz_1e21_V_per_m2": 6.59, "asymmetry": 0.75, "isotope": "33S", "quadrupole_coupling_size_MHz": 11.1, "highest_NQR_line_MHz": 6.03}, "S2": {"Vzz_1e21_V_per_m2": -7.65, "asymmetry": 0.6, "isotope": "33S", "quadrupole_coupling_size_MHz": 12.8, "highest_NQR_line_MHz": 6.79}}}, "structure": {"cell": {"a": 13.008, "b": 5.934, "c": 6.09, "beta": 116.73}, "sites": [["Ag", "4c", 0.1423, 0, 0.8636], ["In", "4c", 0.1276, 0.4637, 0.3884], ["Te", "2a", 0, 0.7439, 0], ["S", "2b", 0, 0.2299, 0.5], ["S", "4c", 0.2489, 0.2187, 0.2668]], "relaxed_in": "r²SCAN+rVV10", "starting_structure": "a calculated one, made by putting other elements into a structure from the Materials Project or the Crystallography Open Database and relaxing it with the learned potential PET-OMat"}, "ground_state": {"method": "r²SCAN+rVV10", "program": "dft", "energy_above_hull_meV_per_atom": 43, "magnetic_order": "none"}, "notes_on_the_results": {"notes": ["By Löwdin's projections, In's p orbital along the axis of Vzz holds 0.51 electrons, and the two across it 0.53 each on average. These counts move charge from anions to cations, so they compare only between sites with like neighbours, and to about 0.03 electron. So small an imbalance says little about the gradient."]}, "run_times": {"this_property": ["r²SCAN+rVV10 single point with electric field gradients (8 atoms, 200 k-points): 37 s on 4 vCPUs (Intel Xeon).", "r²SCAN+rVV10 single point (8 atoms, 200 k-points): 28 s on 4 vCPUs (AMD EPYC).", "Together these used 4.3 vCPU-minutes."]}}